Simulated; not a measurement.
{"formula": "Mg2NiSn", "space_group": "P6_3/mmc", "property": "Mössbauer parameters", "of": {"nucleus": "119Sn"}, "method": {"name": "r²SCAN", "program": "dft", "known_error": "In our tests its isomer shifts missed 27 measured ones by 0.12 mm/s on average, and its splittings were typically a quarter off, and too large for tin(II)."}, "notes": ["The parameters are for atoms at rest. Velocities are for the γ ray of 23.87 keV. The splitting has the sign of eQVzz, for the excited level's tabulated quadrupole moment Q of −132 mb (Stone, IAEA, INDC(NDS)-0833, 2021).", "The isomer shift is against CaSnO₃ or SnO₂, from the density at the nucleus by a straight line that is fitted to the measured shifts of 27 sites. How well it ranks similar crystals hasn't been tested.", "Spin–orbit coupling is left out, which can move the gradients at and beside Sn. In our tests it moved some heavy elements' by next to nothing, and Bi's in Bi₂Se₃ by over half."], "structure": {"cell": {"a": 4.455, "c": 8.44}, "sites": [["Mg", "4f", "1/3", "2/3", 0.5765], ["Ni", "2c", "1/3", "2/3", 0.25], ["Sn", "2b", 0, 0, 0.25]], "relaxed_in": "r²SCAN", "starting_structure": "a calculated one from the Alexandria database"}, "values": {"sites": {"Sn": {"isomer_shift_mm_per_s": 1.75, "quadrupole_splitting_mm_per_s": -2.05, "Vzz_1e21_V_per_m2": 24.7, "asymmetry": 0, "Vzz_axis": "along c"}}}, "ground_state": {"method": "r²SCAN", "program": "dft", "energy_above_hull_meV_per_atom": 31, "magnetic_order": "none"}, "notes_on_the_results": {"notes": ["By Löwdin's projections, Sn's valence shell holds 1.64 s and 3.85 p electrons, of which the p orbital along the axis of Vzz holds 1.16 electrons, and the two across it 1.35 each on average. These counts move charge from anions to cations, so they compare only between sites with like neighbours, and to about 0.03 electron. In our tests an imbalance of under 0.2 electron followed the gradient poorly. In a few test crystals an s electron was worth about +3.6 mm/s of shift, and a p electron −0.4."]}, "run_times": {"this_property": ["r²SCAN single point with electric field gradients (8 atoms, 3,240 k-points): 10 s on 16 vCPUs (AMD EPYC).", "r²SCAN single point with electric field gradients (8 atoms, 1,568 k-points): 16 s on 4 vCPUs (AMD EPYC).", "r²SCAN single point (8 atoms, 726 k-points): 13 s on 4 vCPUs (AMD EPYC).", "Together these used 4.6 vCPU-minutes."]}}